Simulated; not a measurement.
{"formula": "Ba2InMoO6", "space_group": "R-3m", "property": "band gap", "method": {"name": "HSE06, without phonons or spin–orbit coupling", "program": "dft", "known_error": "In our one test on a magnet of a 4d or 5d metal HSE06's gap was about 2 eV wider than the measured one, and in 44 magnetic insulators of 3d metals it missed by 0.7 eV on average."}, "notes": ["The least direct gap is taken within one spin.", "HSE06's band edges were sought on its k-mesh, at points where the ground state's bands lie at or near their edges, and where its own levels pointed to a narrower gap. So a place that symmetry doesn't fix is usually taken from those bands, and is only rough.", "HSE06 with spin–orbit coupling isn't set up here for magnets.", "Spin–orbit coupling, which is left out, may change this gap.", "An atomic sphere holds only a third to three quarters of a 4d or 5d ion's spin.", "Coordinates of k are in the reciprocal axes of the conventional cell.", "The remaining notes are on the crystal's structure and ground state.", "The gap in r²SCAN+U may be too narrow, but a U on Mo or W can also open a gap in a crystal that is really a metal.", "r²SCAN+U can choose the wrong magnetic order, or give one to a crystal that really has none.", "A U can give moments to a compound with one d electron that really has none, as it does the metal SrVO₃, and VO₂, whose ions really pair."], "caution": "Some of these results are doubtful; see the notes after them.", "values": {"band_gap_eV": 1.49, "gap_type": "indirect", "valence_top_at": "near k = (0.33, 0.33, 0)", "conduction_bottom_at": "zone-boundary point k = (0, 0.5, 1)", "least_direct_gap_eV": 1.6, "least_direct_gap_at": "zone-boundary point k = (0, 0.5, 1)", "band_gap_with_spin_orbit_eV": null, "sizes_of_the_largest_moments_within_atomic_spheres_μB": {"Mo": 0.54}}, "structure": {"cell": {"a": 5.946, "c": 29.203}, "sites": [["Ba", "6c", 0, 0, 0.1303], ["Ba", "6c", 0, 0, 0.2816], ["In", "6c", 0, 0, 0.4054], ["Mo", "3a", 0, 0, 0], ["Mo", "3b", 0, 0, 0.5], ["O", "18h", 0.1551, 0.8449, 0.4597], ["O", "18h", 0.1566, 0.8434, 0.0382]], "relaxed_in": "r²SCAN+U (U = 2.7 eV on Mo)", "starting_structure": "a calculated one from the Alexandria database"}, "ground_state": {"method": "r²SCAN+U", "program": "dft", "energy_above_hull_meV_per_atom": 73, "band_gap_eV": 1.08, "magnetic_order": "ferromagnetic"}, "notes_on_the_results": {"notes": ["Both edges belong to the majority spin.", "HSE06 can hold up moments and open a false gap in a compound of a 4d or 5d metal that is really a metal, as many ruthenates and molybdates are."]}, "run_times": {"this_property": ["HSE06 single point with band energies, 2 runs (20 atoms, 36 k-points, bands at 3 k-points, spin-polarised): 75 to 93 s each on 16 vCPUs (AMD EPYC).", "PBEsol+U single point, 2 runs (20 atoms, 16 k-points, spin-polarised): 7 to 9 s each on 4 vCPUs (AMD EPYC).", "PBEsol+U search for the lowest filling of the orbitals (20 atoms, 16 k-points, spin-polarised, light settings): 1.8 min on 4 vCPUs (AMD EPYC).", "Together these used 53 vCPU-minutes."]}}